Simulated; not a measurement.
{"formula": "TaFeRhAl", "space_group": "F-43m", "property": "magnetic ground state among collinear orders", "method": {"name": "r²SCAN", "program": "dft", "known_error": "On metals of V to Ni other than oxides and halides in our tests, it told rightly whether a magnet has a net moment or is an antiferromagnet in 82 of 96, made strong magnets' net moments 14% too large on average, and gave moments to 13 of 22 that have no magnetic order. Its competing phases and elements may have used any of our builds. Put on one zero, their energies agreed within 0.13 meV per atom in nine of ten, but about one magnetic run in fifty ended in another state."}, "notes": ["The moments are spins alone, and a site's is that within a sphere whose radius is about 0.4 of its atom's shortest bond.", "The values with spin–orbit coupling rest on a further run, with no atom moved and the spins started along c. All the others leave it out.", "r²SCAN puts the magnetic metals Cr, Fe and Co too low in energy beside many of their compounds, so one that has been made can seem unstable, most of all where that element is among its competing phases.", "Plain r²SCAN's moments in the antiferromagnetic metals that we tested were about right where the measured ones are large, but 1 to 2 μB too high where those are about 2 μB or less. Plain r²SCAN also gives moments, small or large, to many metals that have no magnetic order."], "caution": "Some of these results are doubtful; see the notes after them.", "structure": {"cell": {"a": 6.084}, "sites": [["Ta", "4a", 0, 0, 0], ["Fe", "4c", 0.25, 0.25, 0.25], ["Rh", "4d", 0.75, 0.75, 0.75], ["Al", "4b", 0.5, 0.5, 0.5]], "relaxed_in": "r²SCAN", "starting_structure": "a calculated one from the Open Quantum Materials Database"}, "values": {"magnetic_order": "antiferromagnetic", "kind_of_order_is_decided_in_this_method": true, "net_moment_μB_per_formula_unit": 0.0, "site_moments_μB": {"Fe": [1.81, -1.81], "Rh": [0.15, -0.15]}, "with_spin_orbit": {"sizes_of_spin_moments_μB": {"Fe": 1.81}}, "without_it_on_the_same_k_points": {"sizes_of_spin_moments_μB": {"Fe": 1.81}}, "list_of_orders": [{"order": "the ground state's order (spins opposed in 2/3 of the Fe–Fe pairs at 4.29 Å and none at 6.07 Å)", "energy_meV_per_magnetic_atom": -103}, {"order": "spins opposed in 2/3 of the Fe–Fe pairs at 4.29 Å and 1/3 at 6.07 Å", "energy_meV_per_magnetic_atom": -54}, {"order": "parallel spins (1.3 μB on Fe)", "energy_meV_per_magnetic_atom": 0}, {"order": "spins opposed in half of the Fe–Fe pairs at 4.29 Å and all at 6.07 Å", "energy_meV_per_magnetic_atom": 95}]}, "ground_state": {"method": "r²SCAN", "program": "dft", "energy_above_hull_meV_per_atom": 71}, "notes_on_the_results": {"notes": ["By their coarse meshes of k-points, the list's energies can be several meV off.", "Spins are opposed in 2/3 of the Fe–Fe pairs at 4.30 Å and in none at 6.08 Å. The spins form alternating (100) layers, 3.0 Å apart.", "This is the lowest state found from nine collinear starts. The list's distances and energies, per Fe, are from rougher runs with fewer k-points, on the structure relaxed from parallel spins. With the two compared states relaxed and with the full k-points, this state lies 105 meV per Fe below parallel spins. The list leaves out the state without moments, which lies at +348.", "In its magnetic order, a distortion strains the crystal by up to 0.2%, which is averaged out in the structure that is given."]}}